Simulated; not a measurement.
{"formula": "Nb3NiAl2N", "space_group": "Fd-3m", "property": "relaxed structure and formation energy", "method": {"name": "r²SCAN", "program": "dft", "known_error": "On alloys and other crystals with few anions or none in our tests, it missed measured formation enthalpies by 0.05 eV per atom and volumes by 1.5% on average. Its competing phases and elements may have used any of our builds. Put on one zero, their energies agreed within 0.13 meV per atom in nine of ten, but about one magnetic run in fifty ended in another state."}, "notes": ["A learned potential took the relaxation's first steps, and DFT finished it. No distortion of lower symmetry was looked for, except any that an order of spins or orbitals brings, so the crystal may be unstable against one.", "The hull is built from a list of measured and predicted phases of these elements, in the same method. Most of those were relaxed by a learned potential and then loosely by DFT, which in a few left the potential's cell as it was.", "In our tests the cohesive energies of 22 transition metals missed by 0.4 eV per atom on average, and a compound carries its elements' errors in proportion.", "The states at the Fermi level are averaged over about 0.1 eV.", "Our list of phases has no other structure of this formula, so none was compared."], "structure": {"origin_choice": 2, "cell": {"a": 11.55}, "sites": [["Nb", "48f", 0.4378, 0.125, 0.125], ["Ni", "16c", 0, 0, 0], ["Al", "32e", 0.2073, 0.2073, 0.2073], ["N", "16d", 0.5, 0.5, 0.5]], "relaxed_in": "r²SCAN", "before_relaxation": {"source": "a guess, made by putting other elements into another crystal's structure, and relaxing or resizing it with learned potentials", "space_group": "Fd-3m", "origin_choice": 2, "cell": {"a": 11.6}, "sites": [["Nb", "48f", 0.4385, 0.125, 0.125], ["Ni", "16c", 0, 0, 0], ["Al", "32e", 0.2066, 0.2066, 0.2066], ["N", "16d", 0.5, 0.5, 0.5]]}}, "values": {"formation_energy_eV_per_atom": -0.828, "energy_above_hull_meV_per_atom": 0, "cohesive_energy_eV_per_atom": 5.96, "band_gap_eV": 0.0, "states_at_fermi_level_per_eV_per_atom": 0.48, "unenhanced_sommerfeld_coefficient_mJ_per_K2_per_mol_of_atoms": 1.14, "density_g_per_cm3": 6.99, "volume_Å3_per_atom": 13.76, "magnetic_order": "none", "dimensions_of_bonding": 3, "is_polar": false, "nearest_neighbours_Å": {"Nb–N": 2.16, "Ni–Al": 2.49}, "neighbours": {"Nb": "2 N at 2.16 Å (141° apart), 4 Al (2 at 2.75 and 2 at 2.98 Å), 2 Ni at 2.98 Å and 8 Nb at 3.06 Å", "Ni": "6 Al at 2.49 Å and 6 Nb at 2.98 Å [icosahedron]", "Al": "3 Ni at 2.49 Å, 3 Al at 2.69 Å and 6 Nb (3 at 2.75 and 3 at 2.98 Å) [icosahedron]", "N": "6 Nb at 2.16 Å [NNb₆ octahedron]"}, "lowest_mixture_of_other_formulas": [{"formula": "Nb2N", "space_group": "P-31m", "share_of_atoms": 0.429, "formation_energy_eV_per_atom": -1.052, "structure_is_from": "the Materials Project"}, {"formula": "Nb2NiAl3", "space_group": "P6_3/mmc", "share_of_atoms": 0.429, "formation_energy_eV_per_atom": -0.578, "structure_is_from": "OQMD"}, {"formula": "NiAl", "space_group": "Pm-3m", "share_of_atoms": 0.143, "formation_energy_eV_per_atom": -0.676, "structure_is_from": "the Materials Project"}], "energy_above_that_mixture_meV_per_atom": -33}, "notes_on_the_results": {"notes": ["The formation energy is relative to bcc Nb, ferromagnetic fcc Ni, fcc Al and N₂ molecules.", "The relaxed crystal is itself among the listed phases, one built by analogy with a form of Ti₃NiAl₂N.", "No lower state came from starting with parallel or opposed spins."]}, "run_times": {"relaxation_and_ground_state": ["The learned potential PET-OMat, first guess at the structure, which DFT may not use (28 atoms): 10 s on 4 vCPUs (AMD EPYC).", "r²SCAN single point, 4 runs (28 atoms): from 16 s (3×3×3 k-mesh, spin-polarised) to 26 s (6×6×6 k-mesh) on 4 vCPUs (Intel Xeon), summing to 75 s.", "r²SCAN single point, 6 runs (spin-polarised, light settings): from 10 s (28 atoms, 5×5×5 k-mesh) to 28 s (56 atoms, 54 k-points) on 16 vCPUs, summing to 1.9 min.", "r²SCAN relaxation (28 atoms, 5×5×5 k-mesh, 5 steps): 7 s on 16 vCPUs (AMD EPYC).", "r²SCAN single point with band energies (28 atoms, 5×5×5 k-mesh, bands at 29 k-points): 5 s on 16 vCPUs (AMD EPYC).", "Together these used 40 vCPU-minutes."]}}